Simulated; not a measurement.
{"formula": "K2Cd3Cl8", "space_group": "C2/m", "property": "Bader charges", "method": {"name": "r²SCAN+rVV10, with Bader's analysis of the density", "program": "our DFT code", "known_error": "In our tests on over 100 crystals, our DFT code's and VASP's mean charges of an element differed by 0.01 e in the median, and by about 0.3 e at most, in perchlorates, where our DFT code's match a calculation with all the electrons."}, "notes": ["A Bader charge is not an oxidation state: in a salt it's usually smaller, and in an alloy it also counts how the atoms share the space.", "Our own script averages the atoms' charges, and gives any maximum of the density on a bond between two like atoms of a non-metal or metalloid to those atoms.", "The remaining notes are on the crystal's structure and ground state.", "The gap of a halide in r²SCAN+rVV10 is typically 25 to 35% too narrow, by our tests."], "values": {"mean_charges_e": {"K": 0.87, "Cd": 1.23, "Cl": -0.68}, "mean_basin_volumes_Å3": {"K": 21.1, "Cd": 15.9, "Cl": 32.2}}, "structure": {"cell": {"a": 14.888, "b": 7.78, "c": 6.727, "beta": 108.31}, "sites": [["K", "4i", 0.265, 0, 0.8335], ["Cd", "2a", 0, 0, 0], ["Cd", "4h", 0, 0.2601, 0.5], ["Cl", "4i", 0.1024, 0, 0.4057], ["Cl", "4i", 0.3871, 0, 0.5454], ["Cl", "8j", 0.1023, 0.2325, 0.8946]], "relaxed_in": "r²SCAN+rVV10", "starting_structure": "a calculated one from the Open Quantum Materials Database"}, "ground_state": {"method": "r²SCAN+rVV10", "program": "our DFT code", "energy_above_hull_meV_per_atom": 26, "magnetic_order": "none"}, "notes_on_the_results": {"notes": ["The basins leave out 6% of the cell, where the density is under 0.001 electrons per bohr³."]}, "run_times": {"this_property": ["Our DFT code, r²SCAN+rVV10 single point with Bader charges (13 atoms, 120 k-points): 29 s on 16 vCPUs (Intel Xeon)."]}}